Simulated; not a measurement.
{"material": "AuIn₂ on BAs(001)", "family": "metallic compounds on III–V and II–VI semiconductors", "design": {"semiconductor": "BAs", "face": "(001)", "contact": "AuIn2"}, "name": "AuIn₂ on BAs(001)", "semiconductor": "BAs", "semiconductor_face": "(001)", "contact": "AuIn2", "contact_structure": "relaxed from COD 9009001", "contact_space_group": "Fm-3m", "spin": "none, so any magnetic order is left out", "terminating_element": null, "segregated_element": null, "method": "Periodic cells of alternating semiconductor and contact, each with two interfaces and its own orientation of the contact, which takes the strain. The learned potential PET-MAD chose each cell's endings and arrangement. Our DFT code then relaxed all but the semiconductor's middle in r²SCAN (PAW, 480 eV). A barrier joins r²SCAN's Fermi level to the bulk's HSE06 band edges through the electrostatic potential in that middle, with spin–orbit coupling in the valence edge. It and the interface energy are means of the cell's two interfaces. The interface energy is against the bulk semiconductor and the strained contact, whose strain energy is the learned potential's, at the chemical potentials given, which are in the middle of any range that is left free, and against the pure element for any added atoms. That with no reservoir has each cell at the potentials that favour it least, of those that the two crystals allow. A relaxation has settled once its forces are under 0.12 eV/Å and the next step promises under 0.03 eV, or once they are under 0.35 eV/Å and two steps have gained under 0.03 eV.", "check_against_measurements": {"summary": "This method failed its comparison with measurements on such contacts. Against 47 published barriers of cleanly laid contacts on III–V crystals, nearly all pure metals and two on an antimony-covered face, it was 0.30 eV off (root mean square), and 0.19 eV too low on average. The difference between two contacts on one crystal was 0.22 eV off, which is worse than the 0.17 eV of predicting none, though the difference between two semiconductors under one metal did beat that. These compounds, the ordered alloys and interface energies are unchecked. So these values are this method's, and aren't known to be a real contact's.", "properties": {}}, "notes": ["with one cell, the barrier is that of the arrangement found, and another search could give a different one", "arsenic's chemical potential is against its layers as r²SCAN relaxed them, which lie much further apart than in grey arsenic", "every interface is clean and at 0 K; the search lets the outer 3 to 4 Å of each crystal mix, which for a reactive metal can take up most or all of the contact, as that may be only 11 Å thick", "the search is short and can miss the lowest arrangement, and the barriers have no image lowering or band bending", "the k-mesh is shifted to leave out the zone's centre, so states at a band's very edge aren't sampled; a negative barrier means that the Fermi level lies in the band, and its size is rough", "VASP supplied the band edges' small steps from the k-mesh to the true extrema, and the spin–orbit shift"], "caution": "Some of these results are doubtful; see the notes after them.", "electron_barrier_eV": 1.34, "hole_barrier_eV": 0.43, "hse06_band_gap_eV": 1.76, "interface_energy_J_per_m2": 0.58, "interface_energy_with_no_reservoir_J_per_m2": 0.81, "values_are": "means over the cells", "cells_without_a_result": 0, "barrier_standard_error_eV": 0.14, "barrier_standard_error_is": "from the 0.14 eV by which such a contact's cells usually scatter", "chemical_potentials_against_the_elements_eV": {"B": -0.1, "As": -0.1, "Au": -0.47, "In": -0.23}, "cells": [{"contact_face": "(100)", "contact_strains_percent": [3.0, 3.0], "area_angstrom2": 45.8, "formula": "As44Au8B40In20", "electron_barrier_eV": 1.34, "hole_barrier_eV": 0.43, "interface_energy_J_per_m2": 0.58, "k_mesh": [4, 4, 1], "largest_force_eV_per_angstrom": 0.074, "relaxation_settled": true, "thickest_mixed_layer_angstrom": 0.0, "contact_atoms": 28, "contact_atoms_over_3.6_angstrom_from_the_semiconductors": 20, "structure_from_the_learned_potential": {"lattice_angstrom": [[6.769, 0.0, 0.0], [0.0, 6.769, 0.0], [3.414, -0.022, 41.424]], "species": ["In", "In", "In", "In", "Au", "Au", "In", "In", "In", "In", "As", "As", "As", "As", "B", "B", "B", "B", "As", "As", "As", "As", "B", "B", "B", "B", "As", "As", "As", "As", "B", "B", "B", "B", "As", "As", "As", "As", "B", "B", "B", "B", "As", "As", "As", "As", "B", "B", "B", "B", "As", "As", "As", "As", "B", "B", "B", "B", "As", "As", "As", "As", "B", "B", "B", "B", "As", "As", "As", "As", "B", "B", "B", "B", "As", "As", "As", "As", "B", "B", "B", "B", "As", "As", "As", "As", "B", "B", "B", "B", "As", "As", "As", "As", "In", "In", "In", "In", "Au", "Au", "In", "In", "In", "In", "Au", "Au", "In", "In", "In", "In", "Au", "Au"], "cartesian_positions_angstrom": [[5.081, 3.404, -16.924], [5.025, 6.816, -16.962], [1.684, 6.762, -16.932], [1.718, 3.377, -16.964], [0.006, 1.693, -15.304], [3.383, 5.081, -15.256], [5.708, 6.172, -14.023], [1.049, 3.996, -14.026], [4.488, 2.758, -13.877], [2.289, 0.633, -13.877], [1.686, 3.835, -11.352], [5.089, 6.323, -11.347], [5.068, 3.794, -11.333], [1.707, 6.364, -11.332], [6.77, 6.676, -10.172], [6.772, 3.482, -10.174], [3.386, 3.482, -10.169], [3.387, 6.676, -10.167], [6.772, 1.695, -9.085], [3.388, 1.696, -9.08], [6.771, 5.078, -8.866], [3.386, 5.079, -8.862], [1.693, 1.69, -7.847], [5.081, 1.7, -7.847], [1.692, 5.077, -7.705], [5.079, 5.081, -7.705], [1.696, 3.358, -6.58], [5.075, 0.032, -6.581], [1.692, 0.028, -6.58], [5.08, 3.362, -6.579], [3.386, 3.366, -5.383], [3.384, 6.791, -5.383], [0.003, 3.365, -5.383], [-0.001, 6.79, -5.384], [3.385, 5.079, -4.198], [3.385, 1.695, -4.177], [0.0, 5.078, -4.198], [0.0, 1.693, -4.178], [5.077, 1.692, -2.992], [5.077, 5.077, -2.992], [1.692, 1.692, -2.992], [1.692, 5.077, -2.992], [5.077, 3.384, -1.795], [5.077, 6.769, -1.795], [1.692, 3.384, -1.795], [1.692, 6.769, -1.795], [0.0, 6.769, -0.598], [0.0, 3.384, -0.598], [3.384, 6.769, -0.598], [3.384, 3.384, -0.598], [0.0, 1.692, 0.598], [0.0, 5.077, 0.598], [3.384, 1.692, 0.598], [3.384, 5.077, 0.598], [1.692, 5.077, 1.795], [1.692, 1.692, 1.795], [5.077, 5.077, 1.795], [5.077, 1.692, 1.795], [1.692, 6.769, 2.992], [1.692, 3.384, 2.992], [5.077, 6.769, 2.992], [5.077, 3.384, 2.992], [3.384, 3.384, 4.196], [3.384, 6.768, 4.196], [-0.001, 3.384, 4.179], [-0.0, 6.768, 4.178], [3.384, 5.076, 5.399], [3.384, 1.691, 5.398], [-0.0, 5.077, 5.368], [-0.0, 1.692, 5.367], [1.671, 1.689, 6.579], [1.67, 5.074, 6.58], [5.097, 5.076, 6.58], [5.097, 1.692, 6.58], [1.664, 3.38, 7.775], [5.101, 0.001, 7.775], [1.661, 6.766, 7.777], [5.107, 3.384, 7.778], [3.384, 3.382, 8.9], [3.382, 6.769, 8.902], [0.003, 3.381, 9.046], [6.762, 6.766, 9.043], [3.38, 5.075, 10.058], [3.383, 1.692, 10.061], [6.769, 1.689, 10.28], [6.765, 5.075, 10.278], [4.975, 5.07, 11.365], [1.786, 1.692, 11.369], [4.98, 1.687, 11.369], [1.783, 5.076, 11.366], [4.666, 6.752, 12.53], [2.097, 3.396, 12.531], [4.626, 3.369, 12.547], [2.137, 0.009, 12.545], [5.698, 6.183, 15.075], [1.057, 3.979, 15.075], [2.289, 0.626, 15.223], [4.473, 2.747, 15.222], [3.385, 5.071, 16.462], [6.768, 1.69, 16.51], [1.671, 6.73, 18.164], [5.064, 0.002, 18.131], [5.106, 3.421, 18.166], [1.7, 3.375, 18.128], [3.387, 1.693, 19.701], [6.771, 5.083, 19.768], [5.06, 6.776, 21.315], [1.718, 3.393, 21.306], [5.069, 3.381, 21.31], [1.713, 6.768, 21.316], [6.785, 1.695, 22.862], [3.396, 5.072, 22.926]]}, "structure_relaxed_in_r2scan": {"lattice_angstrom": [[6.769, 0.0, 0.0], [0.0, 6.769, 0.0], [3.387, -0.003, 41.506]], "species": ["In", "In", "In", "In", "Au", "Au", "In", "In", "In", "In", "As", "As", "As", "As", "B", "B", "B", "B", "As", "As", "As", "As", "B", "B", "B", "B", "As", "As", "As", "As", "B", "B", "B", "B", "As", "As", "As", "As", "B", "B", "B", "B", "As", "As", "As", "As", "B", "B", "B", "B", "As", "As", "As", "As", "B", "B", "B", "B", "As", "As", "As", "As", "B", "B", "B", "B", "As", "As", "As", "As", "B", "B", "B", "B", "As", "As", "As", "As", "B", "B", "B", "B", "As", "As", "As", "As", "B", "B", "B", "B", "As", "As", "As", "As", "In", "In", "In", "In", "Au", "Au", "In", "In", "In", "In", "Au", "Au", "In", "In", "In", "In", "Au", "Au"], "cartesian_positions_angstrom": [[5.099, 3.428, -16.947], [5.051, 6.802, -16.974], [1.66, 6.747, -16.946], [1.717, 3.359, -16.975], [-0.006, 1.702, -15.288], [3.38, 5.085, -15.319], [5.719, 6.146, -14.074], [1.048, 4.02, -14.074], [4.453, 2.766, -13.955], [2.309, 0.629, -13.953], [1.68, 3.824, -11.364], [5.087, 6.338, -11.363], [5.061, 3.781, -11.355], [1.706, 6.381, -11.353], [6.769, 6.677, -10.179], [6.767, 3.485, -10.181], [3.381, 3.484, -10.177], [3.387, 6.677, -10.175], [6.769, 1.696, -9.08], [3.384, 1.696, -9.077], [6.768, 5.08, -8.874], [3.384, 5.08, -8.872], [1.691, 1.691, -7.846], [5.077, 1.7, -7.846], [1.691, 5.078, -7.707], [5.077, 5.081, -7.707], [1.693, 3.359, -6.583], [5.075, 0.031, -6.583], [1.69, 0.027, -6.58], [5.078, 3.363, -6.581], [3.385, 3.366, -5.385], [3.384, 6.791, -5.385], [0.001, 3.366, -5.385], [-0.002, 6.791, -5.385], [3.384, 5.078, -4.2], [3.384, 1.694, -4.178], [0.0, 5.078, -4.199], [0.0, 1.694, -4.178], [5.077, 1.692, -2.992], [5.077, 5.077, -2.992], [1.692, 1.692, -2.992], [1.692, 5.077, -2.992], [5.077, 3.384, -1.795], [5.077, 6.769, -1.795], [1.692, 3.384, -1.795], [1.692, 6.769, -1.795], [0.0, 6.769, -0.598], [0.0, 3.384, -0.598], [3.384, 6.769, -0.598], [3.384, 3.384, -0.598], [0.0, 1.692, 0.598], [0.0, 5.077, 0.598], [3.384, 1.692, 0.598], [3.384, 5.077, 0.598], [1.692, 5.077, 1.795], [1.692, 1.692, 1.795], [5.077, 5.077, 1.795], [5.077, 1.692, 1.795], [1.692, 6.769, 2.992], [1.692, 3.384, 2.992], [5.077, 6.769, 2.992], [5.077, 3.384, 2.992], [3.384, 3.384, 4.196], [3.384, 6.769, 4.197], [-0.0, 3.384, 4.18], [0.0, 6.769, 4.18], [3.384, 5.076, 5.401], [3.384, 1.692, 5.401], [0.0, 5.076, 5.37], [0.0, 1.692, 5.37], [1.67, 1.69, 6.582], [1.67, 5.076, 6.582], [5.099, 5.078, 6.581], [5.099, 1.693, 6.582], [1.667, 3.383, 7.778], [5.102, 0.001, 7.779], [1.662, 6.767, 7.781], [5.106, 3.386, 7.779], [3.386, 3.383, 8.904], [3.383, 6.77, 8.905], [0.004, 3.383, 9.044], [6.764, 6.77, 9.046], [3.384, 5.076, 10.07], [3.384, 1.692, 10.072], [6.769, 1.693, 10.278], [6.769, 5.076, 10.275], [4.981, 5.073, 11.373], [1.788, 1.694, 11.379], [4.981, 1.69, 11.378], [1.788, 5.08, 11.374], [4.683, 6.753, 12.551], [2.086, 3.4, 12.552], [4.644, 3.372, 12.562], [2.126, 0.013, 12.562], [5.699, 6.148, 15.146], [1.068, 4.006, 15.147], [2.327, 0.646, 15.269], [4.442, 2.74, 15.269], [3.384, 5.078, 16.504], [6.77, 1.693, 16.481], [1.666, 6.736, 18.16], [5.059, 0.026, 18.134], [5.108, 3.42, 18.16], [1.719, 3.358, 18.133], [3.391, 1.691, 19.732], [6.775, 5.075, 19.732], [5.102, 6.77, 21.343], [1.68, 3.379, 21.344], [5.068, 3.38, 21.344], [1.712, 6.775, 21.344], [6.774, 1.691, 22.964], [3.39, 5.077, 22.94]]}}], "notes_on_the_results": {"notes": ["in cell 1 the two interfaces together are rich in the semiconductor's anions, as the search could choose among a face's endings and add atoms; a real contact with fewer to draw on could have another barrier", "the search could add or remove atoms at the chemical potentials given, as if from a reservoir, and the interface energy includes what that gained; had the two crystals been their only source, with pure elements left over, the same cells would give 0.81 J/m², or less if those elements reacted in turn"]}, "run_times": ["structure search with the learned potential PET-MAD (112 atoms): 539 s on 16 vCPUs (AMD EPYC).", "r²SCAN relaxation in our DFT code (112 atoms): 83 s on 16 vCPUs (AMD EPYC).", "r²SCAN single point in our DFT code (112 atoms): 337 s on 16 vCPUs (AMD EPYC)."]}